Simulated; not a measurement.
{"material": "amorphous HfO₂", "defect": "Sn in place of Hf", "method": "These results are calculated by density functional theory, in the hybrid HSE06 unless a key names another functional. The film is modelled by 6 periodic cells, with no surface, which were chosen from 12 for a low energy and a wide gap. First the learned potential PET-MAD-S 1.6 quenched them from the melt at about 70 K/ps, with springs to keep hot anions from pairing. r²SCAN then aged each by keeping whichever of over 100 local disturbances lowered it, and r²SCAN+rVV10 relaxed it to zero stress. Plain r²SCAN then relaxed its atoms once more. Each site is a random Hf atom of a cell. The film only relaxes about the defect, and isn't melted or annealed with it, so an impurity that was there during growth may be bonded otherwise. Our plane-wave PAW DFT code relaxed each charge at fixed volume and spin, first in r²SCAN (500 eV) from distorted starts and from the neighbouring charges' structures, and then in HSE06 (450 eV) from the best of those, at Γ. Spin–orbit coupling and zero-point motion are left out. Charged cells have Kumagai and Oba's correction, and vertical levels that of Gake et al., both in our own code, with the film's dielectric constants from perturbation theory in r²SCAN, at Γ in one to three of its cells.", "known_error": "In our tests, mostly on vacancies, H and main-group guests in oxides and nitrides, a site's thermodynamic level in HSE06 moved by 0.05 eV in VASP at the same structures (root mean square), by 0.2 in a cell four times as large, and by 0.2 with 60% more starts, which moved a mean of six sites by 0.1. Most hardly moved, and a few by 1 eV or more. Those starts moved HSE06's vertical levels by 0.4 eV, and formation energies in both HSE06 and r²SCAN by 0.2, apart from two sites in Si₃N₄. Where we compared them, HSE06's gaps of such cells lay from about 1.5 eV under measured ones (SiO₂ and AlN) to about 1 over (Nb₂O₅), so whether a level near an edge is in a real film's gap isn't settled.", "check_against_measurements": "In HSE06, eleven vertical levels in amorphous oxides were 0.9 eV from measured absorption, photoemission and detrapping energies (root mean square), which misses our bar of 0.6, though an absorption also has the attraction that these leave out. The error in a change was 1.2 eV, against 2.1 for predicting none. HSE06's thermodynamic levels in two silicate glasses failed against redox potentials in melts: under 80% of pairs were in order, and changes were worse than predicting none. A melt compensates each charge and these cells don't, and the errors follow the defect's charge, by about 1 eV for each unit.", "definitions": "A level is the Fermi level at which two relaxed charges are equal in energy, whatever barrier lies between them. A vertical level keeps the atoms of its first charge, and has no attraction between electron and hole. Each method's edges are its own highest filled and lowest empty levels of the same cell with nothing added. They can be tail states, and they and the film's own traps can lie on the miscoordinated atoms that a fast quench leaves. U is the level at which a charge gains an electron less that at which it loses one. It is given only at sites where every carrier is on or beside the defect, and the spin on the Sn changes in both steps with no bond between anions made or broken, so its mean needn't be the difference of the mean levels. A carrier counts as spread if under about half of it lies in a sphere of 15 atoms' volume. So small a cell can't hold a shallow, hydrogen-like state. A state with no unpaired electron is spin-restricted. Each method has its own state of each charge, which is the lowest that it found, except that one with a spread carrier has to be 0.7 eV lower to count, and one with a carrier trapped elsewhere 0.5 eV. Charges that weren't tried can be lower, as the film itself can trap further carriers. A bond is any contact within 0.45 Å of the covalent radii's sum that no third atom bridges at over 80°. Formation energies have the Fermi level at the method's own valence edge, and exchange atoms with grey Sn and hcp Hf. They leave out what the glass itself gained, where undoing the defect shows a gain. If the Sn held all the change, its formal valence would be the charge plus 4. An atom's spin or share is that in its Voronoi cell.", "charges_tried": ["+1", "0", "−1", "−2"], "site": "2 of 6", "place_angstrom": [4.22, 10.75, 2.73], "bonds_of_the_Hf_that_was_there_in_r2scan": "O at 1.98, O at 2.01, O at 2.04, O at 2.14, O at 2.15, O at 2.17 Å", "the_host_cells_atoms_by_number_of_bonds_in_r2scan": {"Hf": {"6": 9, "7": 20, "8": 6, "9": 1}, "O": {"2": 1, "3": 37, "4": 32, "5": 2}}, "structure_before_relaxing_made_from_the_r2scan_host": {"lattice_angstrom": [[10.716, 0.198, -0.135], [0.195, 10.856, 0.181], [-0.131, 0.181, 10.721]], "positions_angstrom": {"Hf1": [1.67, 3.96, 5.41], "Hf2": [6.84, 9.04, 3.73], "Hf3": [1.4, 0.49, 5.13], "Hf4": [10.37, 1.7, 2.47], "Hf5": [6.75, 5.89, 2.44], "Hf6": [5.94, 1.47, 8.75], "Hf7": [9.3, 11.17, 10.78], "Hf8": [10.06, 5.91, 7.61], "Hf9": [9.34, 3.9, 4.69], "Hf10": [2.89, 4.46, 9.14], "Hf11": [5.9, 4.32, 7.35], "Hf12": [5.94, 4.17, 10.67], "Hf13": [2.96, 1.64, 7.52], "Hf14": [10.06, 9.2, 4.92], "Hf15": [5.26, 6.97, 9.06], "Hf16": [3.14, 9.58, 9.57], "Hf17": [7.66, 6.71, 5.67], "Hf18": [6.6, 9.41, 0.5], "Hf19": [2.44, 4.19, 1.81], "Hf20": [4.82, 9.37, 6.46], "Hf21": [9.97, 4.2, 0.06], "Hf22": [1.61, 8.99, 2.24], "Hf23": [10.19, 6.52, 2.88], "Hf24": [7.77, 9.19, 8.01], "Hf25": [6.88, 1.93, 2.2], "Hf26": [0.23, 10.12, 8.13], "Hf27": [4.4, 6.13, 4.87], "Hf28": [4.11, 7.13, 1.28], "Hf29": [2.0, 7.46, 6.84], "Hf30": [1.72, 1.21, 0.14], "Hf31": [8.98, 7.84, 10.76], "Hf32": [9.47, 2.66, 7.6], "Hf33": [4.57, 2.64, 4.63], "Hf34": [1.31, 6.86, 10.36], "Hf35": [7.54, 0.67, 5.51], "O36": [5.91, 6.32, 6.53], "O37": [1.08, 9.46, 6.24], "O38": [8.3, 10.36, 4.19], "O39": [10.89, 7.74, 1.1], "O40": [1.42, 5.94, 8.25], "O41": [3.9, 3.96, 0.49], "O42": [8.36, 4.91, 6.44], "O43": [4.77, 8.72, 10.52], "O44": [1.63, 2.27, 1.87], "O45": [2.92, 12.92, 5.52], "O46": [9.86, 4.17, 8.78], "O47": [5.77, 6.01, 0.48], "O48": [3.08, 4.05, 3.8], "O49": [10.38, 2.18, 0.23], "O50": [2.34, 2.45, 9.4], "O51": [8.77, 2.79, 3.06], "O52": [10.02, 6.48, 9.68], "O53": [5.26, 10.09, 4.49], "O54": [4.22, 5.5, 7.98], "O55": [8.57, 6.46, 1.55], "O56": [6.48, 1.84, 4.32], "O57": [3.57, 8.38, 7.98], "O58": [6.67, 10.97, 7.29], "O59": [7.33, 10.84, 9.79], "O60": [0.13, 5.08, 4.43], "O61": [7.0, 8.8, 5.87], "O62": [0.42, 2.4, 4.34], "O63": [8.83, 2.14, 5.75], "O64": [1.35, 4.74, 10.56], "O65": [10.68, 10.97, 4.02], "O66": [6.36, 8.0, 1.96], "O67": [7.37, 2.75, 7.96], "O68": [8.59, 9.35, 1.06], "O69": [3.64, 8.67, 2.54], "O70": [2.53, 3.62, 7.25], "O71": [4.54, 1.8, 2.78], "O72": [8.55, 0.98, 1.52], "O73": [10.65, 4.05, 6.44], "O74": [2.51, 5.83, 5.66], "O75": [3.22, 0.0, 0.67], "O76": [6.55, 5.36, 8.98], "O77": [4.63, 5.95, 2.85], "O78": [8.79, 7.82, 4.11], "O79": [1.26, 8.44, 8.75], "O80": [4.18, 0.38, 8.78], "O81": [0.54, 10.55, 1.32], "O82": [3.32, 10.74, 6.54], "O83": [2.19, -0.24, 3.37], "O84": [8.21, 5.38, 3.88], "O85": [5.37, 4.34, 5.25], "O86": [2.31, 6.24, 1.68], "O87": [6.34, 3.89, 2.11], "O88": [6.27, 7.04, 4.18], "O89": [4.9, 2.24, 6.76], "O90": [5.87, 8.63, 8.04], "O91": [10.81, 4.87, 1.8], "O92": [6.27, 1.91, 0.17], "O93": [0.72, 1.14, 7.0], "O94": [8.09, 4.01, 0.23], "O95": [6.27, 10.57, 2.16], "O96": [10.72, 7.36, 6.23], "O97": [2.37, 8.43, 0.4], "O98": [3.75, 7.97, 5.53], "O99": [9.25, 10.14, 6.7], "O100": [8.51, 7.34, 7.49], "O101": [0.61, 8.02, 3.7], "O102": [9.55, 9.42, 9.36], "O103": [4.92, 3.32, 8.99], "O104": [7.22, 8.08, 9.89], "O105": [3.35, 6.57, 10.04], "O106": [1.63, 10.9, 9.43], "O107": [9.58, 1.03, 8.72], "Sn108": [4.22, 10.75, 2.73]}}, "gap_in_hse06_ev": 5.43, "gap_in_r2scan_ev": 4.33, "levels": [{"charges": "+1/0", "above_valence_edge_in_hse06_ev": 0.82, "below_conduction_edge_in_hse06_ev": 4.61, "above_valence_edge_in_r2scan_ev": 0.15, "notes_on_hse06": ["Here a carrier lies mainly on the film's atoms beyond the defect's first neighbours at charge +1, in a trap that the film has anyway or that the defect made."]}, {"charges": "0/−1", "above_valence_edge_in_hse06_ev": 4.62, "below_conduction_edge_in_hse06_ev": 0.81, "above_valence_edge_in_r2scan_ev": 3.81}, {"charges": "−1/−2", "above_valence_edge_in_hse06_ev": 3.22, "below_conduction_edge_in_hse06_ev": 2.21, "above_valence_edge_in_r2scan_ev": 2.53}, {"charges": "0/−2", "above_valence_edge_in_hse06_ev": 3.92, "below_conduction_edge_in_hse06_ev": 1.51, "above_valence_edge_in_r2scan_ev": 3.17}], "vertical_levels": [{"from_charge": "−1", "to_charge": "0", "above_valence_edge_in_hse06_ev": 2.66, "below_conduction_edge_in_hse06_ev": 2.78}, {"from_charge": "−1", "to_charge": "−2", "above_valence_edge_in_hse06_ev": 4.92, "below_conduction_edge_in_hse06_ev": 0.51}, {"from_charge": "−2", "to_charge": "−1", "above_valence_edge_in_hse06_ev": 0.75, "below_conduction_edge_in_hse06_ev": 4.68}], "u_by_charge_in_hse06_ev": {"−1": -1.4}, "states_in_hse06": [{"charge": "+1", "unpaired_electrons": 1, "carriers": "some trapped elsewhere in the film", "lowest_of_the_charges_tried_at_fermi_levels": "below 0.82 eV", "formation_energy_in_r2scan_ev": 5.49, "correction_included_in_hse06_ev": -0.01, "bonds_of_the_added_Sn": "O at 2.00, O at 2.01, O at 2.06, O at 2.10, O at 2.10, O at 2.11 Å", "atoms_with_most_spin": [{"atom": "O94", "spin": 0.82, "from_the_added_atom_angstrom": 6.4, "bonds": "Hf at 2.09, Hf at 2.17 Å"}], "other_minima": [{"uncorrected_energy_over_this_in_hse06_ev": 0.57, "unpaired_electrons": 1, "carriers": "on or beside the defect"}, {"uncorrected_energy_over_this_in_hse06_ev": 0.82, "unpaired_electrons": 1}], "unpaired_electrons_tried_in_either_method": [1], "starts": {"HSE06": 3, "r²SCAN": 8}, "largest_force_ev_per_angstrom": 0.041, "relaxed_positions_of_atoms_that_moved_over_0.15_angstrom": {"Hf12": [5.77, 4.14, 10.67], "Hf21": [10.13, 4.21, 0.05], "O87": [6.45, 3.89, 2.01], "O94": [8.05, 4.22, 0.14]}}, {"charge": "0", "unpaired_electrons": 0, "lowest_of_the_charges_tried_at_fermi_levels": "above 0.82 eV and below 3.92 eV", "formation_energy_in_r2scan_ev": 5.64, "bonds_of_the_added_Sn": "O at 1.99, O at 2.00, O at 2.06, O at 2.09, O at 2.10, O at 2.11 Å", "unpaired_electrons_tried_in_either_method": [0], "starts": {"HSE06": 1, "r²SCAN": 10}, "largest_force_ev_per_angstrom": 0.017}, {"charge": "−1", "unpaired_electrons": 1, "carriers": "on or beside the defect", "formation_energy_in_r2scan_ev": 9.45, "correction_included_in_hse06_ev": 0.19, "bonds_of_the_added_Sn": "O at 2.08, O at 2.08, O at 2.08, O at 2.21, O at 2.24 Å", "atoms_with_most_spin": [{"atom": "Sn108", "spin": 0.38}, {"atom": "O71", "spin": 0.15, "from_the_added_atom_angstrom": 2.1, "bonds": "Hf at 2.04, Sn at 2.08, Hf at 2.29 Å"}, {"atom": "O83", "spin": 0.12, "from_the_added_atom_angstrom": 2.1, "bonds": "Sn at 2.08, Hf at 2.09, Hf at 2.12 Å"}], "other_minima": [{"uncorrected_energy_over_this_in_hse06_ev": 0.11, "unpaired_electrons": 1}, {"uncorrected_energy_over_this_in_hse06_ev": 0.91, "unpaired_electrons": 1}], "unpaired_electrons_tried_in_either_method": [1], "starts": {"HSE06": 3, "r²SCAN": 14}, "largest_force_ev_per_angstrom": 0.03, "relaxed_positions_of_atoms_that_moved_over_0.15_angstrom": {"Hf14": [9.93, 9.16, 5.01], "Hf17": [7.83, 6.61, 5.65], "Hf20": [4.77, 9.62, 6.73], "Hf24": [7.88, 9.05, 7.95], "Hf27": [4.51, 6.29, 5.02], "Hf35": [7.37, 0.64, 5.51], "O36": [6.09, 6.16, 6.45], "O42": [8.51, 4.83, 6.44], "O48": [2.97, 3.98, 3.72], "O53": [5.78, 10.08, 5.01], "O57": [3.59, 8.45, 8.11], "O58": [6.68, 10.82, 7.39], "O61": [7.85, 8.65, 5.86], "O71": [4.6, 1.99, 2.59], "O77": [4.67, 6.03, 2.99], "O78": [8.85, 7.8, 3.84], "O80": [4.21, 0.27, 8.64], "O82": [3.15, 10.79, 6.55], "O83": [2.01, -0.15, 3.28], "O85": [5.11, 4.32, 5.32], "O88": [6.35, 7.15, 4.28], "O90": [5.98, 8.4, 7.8], "O98": [3.83, 8.1, 5.71], "O99": [9.28, 10.31, 6.79], "O100": [8.53, 7.12, 7.68]}}, {"charge": "−2", "unpaired_electrons": 0, "carriers": "on or beside the defect", "lowest_of_the_charges_tried_at_fermi_levels": "above 3.92 eV", "formation_energy_in_r2scan_ev": 11.98, "correction_included_in_hse06_ev": 0.49, "bonds_of_the_added_Sn": "O at 1.94, O at 2.06, O at 2.23 Å", "unpaired_electrons_tried_in_either_method": [0, 2], "starts": {"HSE06": 2, "r²SCAN": 30}, "largest_force_ev_per_angstrom": 0.027, "relaxed_positions_of_atoms_that_moved_over_0.15_angstrom": {"Hf1": [1.68, 4.12, 5.33], "Hf6": [5.85, 1.33, 8.91], "Hf13": [2.89, 1.72, 7.3], "Hf14": [9.91, 9.17, 5.03], "Hf16": [3.48, 9.82, 9.79], "Hf17": [7.82, 6.64, 5.66], "Hf19": [2.33, 4.19, 1.68], "Hf20": [4.73, 9.69, 6.73], "Hf21": [9.87, 4.4, 0.1], "Hf23": [10.33, 6.63, 2.84], "Hf27": [4.54, 6.35, 5.03], "Hf30": [1.16, 1.36, -0.28], "Hf35": [7.32, 0.67, 5.56], "O36": [6.11, 6.14, 6.48], "O38": [8.34, 10.48, 4.29], "O42": [8.5, 4.82, 6.46], "O43": [4.83, 8.49, 10.56], "O44": [1.72, 2.16, 1.57], "O45": [2.81, 13.03, 5.43], "O48": [2.91, 3.98, 3.62], "O49": [10.19, 2.4, 0.38], "O50": [2.27, 2.45, 9.23], "O53": [5.81, 10.15, 5.05], "O57": [3.43, 8.66, 8.16], "O58": [6.65, 10.81, 7.43], "O61": [7.89, 8.67, 5.91], "O67": [7.34, 2.59, 7.98], "O69": [3.52, 8.59, 2.63], "O70": [2.61, 3.73, 7.14], "O71": [4.58, 1.84, 2.64], "O74": [2.52, 5.97, 5.56], "O75": [4.95, -0.07, -0.33], "O77": [4.7, 6.02, 3.0], "O78": [8.88, 7.8, 3.86], "O79": [1.01, 8.28, 8.66], "O80": [4.13, 0.32, 8.18], "O82": [3.18, 10.84, 6.22], "O83": [2.15, -0.04, 3.19], "O84": [8.06, 5.29, 3.98], "O85": [5.08, 4.38, 5.27], "O88": [6.34, 7.22, 4.31], "O89": [4.9, 2.22, 6.57], "O90": [5.92, 8.41, 7.84], "O92": [6.4, 1.98, 0.2], "O94": [8.01, 4.2, 0.28], "O95": [6.4, 10.59, 2.32], "O98": [3.81, 8.09, 5.79], "O99": [9.29, 10.38, 6.9], "O100": [8.52, 7.12, 7.71], "O106": [1.76, 10.81, 9.45], "O107": [9.97, 1.19, 8.98], "Sn108": [3.57, 11.52, 1.88]}}]}